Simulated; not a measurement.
{"film": "amorphous In–Ga–Zn oxide (In:Ga:Zn = 3:1:1)", "defect": "an oxygen vacancy", "method": "Plane-wave PAW DFT in VASP 6.6.1, with the potentials In_d, Ga_d_GW, Zn, O and H, at 450 eV, in a periodic amorphous cell of about 72 metal atoms, made self-consistent at the one k-point (¼, ¼, ¼). Each run begins with a rough one in PBEsol, which in a charged cell gives a BRMIX warning, as it starts from neutral atoms. Every run is a single point at a structure that r²SCAN relaxed in our DFT code, in a cell that a learned potential had quenched. A defect's structure is a minimum from a search about one site. It needn't be the lowest there, nor its charge the stable one. The cell has one defect for about 100 O, and a uniform background cancels any charge. Its O are matched to the perfect film's by the least movement, which also names any vacant site, and a distance from the defect is from the nearest of that site and its H. r²SCAN and LAK are meta-GGAs, and HSE06 is a screened hybrid. A quadrupole coupling, as NMR sees it, is C_Q = eQV_zz/h, where V_zz is the largest principal value in size of the electric field gradient at the nucleus, with the atoms at rest and no spin. η is that tensor's asymmetry, from 0 to 1, and near 1 the sign of C_Q means little. Q is 2.85783 for ²H, −25.58 for ¹⁷O, 772 for ¹¹⁵In, 107 for ⁷¹Ga and 122 for ⁶⁷Zn, in mb (Pyykkö, Mol. Phys. 116, 1328, 2018), the last good to 8%. The cores are frozen, so their polarisation is left out. The atoms described are any H, any hydroxyl's O, the nearest metal to any H on metal and, where electrons are trapped, the nearby metal or pair of metals whose spheres gain most s electrons in r²SCAN. Beside an H, those must also match the metals that hold the electrons in our DFT code. If that leaves no O or no metal, the most changed one is added, which is that within 4 Å whose 1s level the defect moves most, up or down. In, Ga and Zn count as bonded to O within 2.65, 2.35 and 2.5 Å, and to H within 2.45, 2.2 and 2.25, and H to O within 1.3.", "film's_making": "The film is modelled by 8 cubic, periodic and stoichiometric cells of 168 atoms, with no surface and no hydrogen of their own. A learned potential cooled each from a melt, at 10 K/ps from 1,900 to 700 K, at no pressure. r²SCAN relaxed the cells to zero pressure, though a cube keeps a shear stress of about 1 GPa, and aged them: it put a vacancy (neutral, and +2) or a proton at each O, or a hydride beside each metal atom, relaxed, undid that and relaxed again, and kept any form that was over 0.04 eV lower with no O–O or metal–metal bond. A wider search can still find lower ones. A sputtered or ALD film isn't made so, and its structure may differ.", "known_errors": "Against PySCF's r²SCAN with all electrons in 11 small molecules, the gradients at In, Ga and Zn were on average 10 to 12% too small with the usual potentials, and 2 to 4% with semicore ones, which free the next s and p shells. With either they were about 4% too small at O, and 3% too large at H. In four cells of amorphous InGaZnO₄, semicore potentials raised In's by 10%, Ga's by 9% and Zn's by 4%. No value here is corrected for that. In five defects' cells with the usual potentials, a cutoff of 600 eV or four k-points moved an element's in r²SCAN by under 1% on average. No larger cell was tried, and no second code has repeated a film.", "lab_check": "Against seven measured couplings of Zn, Ga and O in crystalline oxides and hydroxides, r²SCAN's median miss was 20%, which misses our bar of 15%, LAK's 20% and HSE06's 18%. r²SCAN's were 20 to 26% too small at three Ga, 43% at the one Zn, and up to 17% too large at three O. With semicore potentials, which we tried afterwards, its median miss was 18%. We found none at In or H, or in a film.", "series": "Quadrupole couplings: oxygen vacancies in amorphous In–Ga–Zn oxide (In:Ga:Zn = 3:1:1)", "cell": {"name": "cell 4, site 144", "atoms_with_no_defect": "In42 Ga14 Zn14 O98", "side_Å": 13.01, "film's_density_g/cm³": 6.27}, "charge": "0", "metals_about_the_vacant_site_in_the_perfect_film": "InZn3", "atoms_within_4_Å_of_the_defect_or_described_below,_by_their_numbers_in_this_cell,_xyz_in_Å": "the vacant site: 0.00 0.00 0.00; In 23: -0.81 0.46 0.81; Zn 57: -0.60 -0.94 -1.67; Zn 56: 1.93 -0.31 1.45; O 92: 0.45 0.41 2.59; O 117: 0.03 2.31 -1.40; O 125: 2.70 0.42 -0.21; Zn 65: 1.73 2.12 -0.40; O 154: -1.46 -2.35 1.06; O 139: 1.00 -0.44 -2.82; O 126: 1.78 -2.16 1.36; O 80: -1.58 2.31 1.60; Zn 64: 2.63 -0.98 -1.72; O 103: -2.55 -0.74 -2.09; Zn 68: 0.93 1.51 -2.94; O 97: 1.49 2.97 1.33; O 102: -0.73 -2.91 -2.01; In 9: 0.20 -3.18 2.16", "nuclei": [{"nucleus": "¹⁷O of atom 126", "is": "the most changed O within 4 Å", "neighbours_(and_how_many_O_each_metal_has)": "Ga at 1.83 Å (4 O), Zn at 1.86 Å (4 O), In at 2.04 Å (5 O)", "from_the_defect_Å": 3.11, "in_the_perfect_film": "Ga at 1.89 Å (4 O), Zn at 1.91 Å (5 O), In at 2.11 Å (5 O), In at 2.29 Å (5 O)", "moved_from_there_Å": 0.53, "in_the_perfect_film_in_r²SCAN": {"C_Q_MHz": 2.44, "η": 0.56}, "C_Q_MHz": {"r²SCAN": 5.09, "LAK": 4.69, "HSE06": 5.33}, "η": {"r²SCAN": 0.26, "LAK": 0.28, "HSE06": 0.27}}, {"nucleus": "¹¹⁵In of atom 23", "is": "a metal with a share of the trapped electrons", "neighbours": "O at 2.15 and 2.18 Å; nearest metal Zn at 2.85 Å", "from_the_defect_Å": 1.23, "in_the_perfect_film": "O at 2.08, 2.08, 2.17, 2.18 and 2.36 Å; nearest metal Zn at 3.01 Å", "moved_from_there_Å": 1.02, "s_electrons_gained_in_r²SCAN": 0.28, "in_the_perfect_film_in_r²SCAN": {"C_Q_MHz": -169, "η": 0.67}, "C_Q_MHz": {"r²SCAN": 443, "LAK": 441, "HSE06": 461}, "η": {"r²SCAN": 0.94, "LAK": 0.97, "HSE06": 0.96}}], "other_atoms_within_4_Å": {"columns": "the atom (and its neighbours), its distance from the defect in Å, C_Q in MHz in the perfect film in r²SCAN, the same here in r²SCAN, LAK and HSE06, and η here in r²SCAN", "rows": ["Zn 57 (3 O, was 4 O) 2.00 20.6 20.6 20.6 20.7 0.42", "Zn 56 (4 O, was 5 O) 2.43 17.8 24.5 25.0 24.7 0.47", "O 92 (In2Zn2) 2.66 4.26 3.95 3.77 4.08 0.81", "O 117 (GaZn2) 2.70 4.88 -4.09 -3.86 -4.31 0.80", "O 125 (InZn3) 2.74 2.26 1.63 1.60 1.70 0.20", "Zn 65 (4 O) 2.77 26.0 26.6 27.0 26.7 0.17", "O 154 (In3, was In4) 2.96 2.79 -3.00 -2.88 -3.18 0.71", "O 139 (Zn4) 3.02 -0.81 -0.93 0.86 -0.93 0.92", "O 80 (In4) 3.22 2.52 -1.67 -1.51 -1.67 0.68", "Zn 64 (4 O) 3.29 -14.3 -17.8 -18.1 -18.5 0.43", "O 103 (InGaZn) 3.38 4.79 4.43 4.11 4.62 0.63", "Zn 68 (4 O) 3.43 25.1 41.0 41.7 41.4 0.35", "O 97 (In2Zn2) 3.58 1.93 -1.88 -1.79 -1.88 0.41", "O 102 (In3Zn) 3.61 2.62 2.70 2.49 2.78 0.45", "In 9 (5 O) 3.85 211 -101 -100 -108 0.81"]}, "run_times": ["r²SCAN ground state, with core levels and field gradients, in VASP, 2 runs (167 to 168 atoms): 458 to 842 s each on 16 vCPUs (AMD EPYC).", "LAK ground state, with core levels and field gradients, in VASP (167 atoms): 906 s on 16 vCPUs (Intel Xeon).", "HSE06 ground state, with core levels and field gradients, in VASP (167 atoms): 3,235 s on 16 vCPUs (AMD EPYC)."]}